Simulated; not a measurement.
{"formula": "NaTeI4", "space_group": "I-4m2", "property": "optical response and colour of a metal", "method": {"name": "r²SCAN+rVV10", "program": "dft", "known_error": "In our tests on 21 metals, its reflectance near 633 nm missed the measured one by 4 percentage points in the median, but by 19 to 28 in copper, TiN and AuAl₂, and in an earlier test by 38 in VN."}, "notes": ["The spectrum is that of independent particles, without local fields or spin–orbit coupling. The free electrons' damping isn't calculated, but taken as 0.1 eV. The transitions between bands are smeared by 0.1 eV, and their lifetimes, which would smooth peaks and dips, are left out.", "The lowest plasmon is taken as the first energy at which ε₁ rises through zero with an ε₂ under 2, or under 5 if that zero is sharp. The strongest peak of energy loss can lie far higher."], "caution": "The crystal's structure or ground state is in some doubt; see the notes after the results.", "structure": {"cell": {"a": 6.169, "c": 12.284}, "sites": [["Na", "2a", 0, 0, 0], ["Te", "2c", 0, 0.5, 0.25], ["I", "4e", 0, 0, 0.2551], ["I", "4f", 0, 0.5, 0.0106]], "relaxed_in": "r²SCAN+rVV10", "starting_structure": "a calculated one from the Alexandria database"}, "values": {"unscreened_plasma_energy_of_free_electrons_eV": 3.98, "least_unscreened_plasma_energy_over_polarisations_eV": 0.24, "polarisation_of_plasmon_and_onset": "across c", "lowest_plasmon_eV": 3.34, "interband_onset_eV": null, "width_of_clear_window_above_plasmon_eV": 0.0, "reflectance_percent": {"450 nm": 41, "550 nm": 50, "633 nm": 52, "650 nm": 53}, "permittivity_at_633_nm": {"ε1": 0.1, "ε2": 2.8}, "dip_in_reflectance": {"wavelength_nm": 420, "reflectance_percent": 34}, "interband_ε2": {"0.5 eV": 5.7, "0.75 eV": 1.8, "1 eV": 4.0, "1.25 eV": 5.0, "1.5 eV": 4.3, "2 eV": 2.5, "3 eV": 12, "5 eV": 0.21}, "colour_CIELAB": {"L*": 76, "a*": -2, "b*": 10, "C*": 10}, "sunlight_absorbed_by_an_opaque_piece_percent": 47, "daylight_through_a_10_nm_film_percent": 59, "width_of_hyperbolic_range_eV": 2.36, "absorption_of_a_small_sphere_in_water_um2_per_um3": {"400 to 700 nm": 44, "700 to 1350 nm": 9.1}, "mean_interband_ε2_from_800_to_2500_nm": 3.8}, "ground_state": {"method": "r²SCAN+rVV10", "program": "dft", "energy_above_hull_meV_per_atom": 36, "magnetic_order": "none"}, "notes_on_the_results": {"notes": ["A reflectance is a flat surface's at normal incidence, and the colour is that of its mirror reflection in daylight. They and ε are means over polarisations. The film is free-standing, and the sunlight is AM1.5G. The sphere is far smaller than the wavelength, and a value for a range is a mean over photon energy. The dip is the lowest clear local minimum from 390 to 750 nm, and its place is only rough.", "The crystal is so anisotropic that the film is calculated from the whole tensor of ε, and not from its mean. The film's value is the daylight that passes through flat grains which are much wider than the wavelength, averaged over all their orientations, for unpolarised light that falls face on. A single crystal 10 nm thick would pass 47 to 72%, depending on its orientation. A film whose grains are far smaller than its thickness would pass 58%, by Bruggeman's effective medium. We haven't tested either model of the grains against a measured film, and grains of a size between them can give a value outside both.", "The free electrons' plasma energy is 3.98 eV (4.9 across c and 0.2 along c). The plasmon is given for light polarised across c, where the crystal conducts best. With the transitions between bands, the lowest plasmon lies at 3.34 eV, where that polarisation's ε₁ rises through zero and ε₂, with the free electrons' part, is 1.2. By axis, the lowest plasmons are: 3.34 eV across c and 5.03 eV along c.", "Up to 8 eV, the mean ε₂ of the transitions between bands has local peaks of 5.2 at 1.2 eV, 12 at 3.1 eV and 7.7 at 7.4 eV. For light polarised across c, the ε₂ of the transitions between bands is already over 1 at 0.3 eV, the lowest energy that is looked at, so no onset is given. But it falls under 1 higher up. Counting only energies below 5 eV, it stays there longest from 3.58 eV, and that stretch ends at 6.18 eV. It is over 1 at the plasmon, so no clear window, in which it would stay under 1, opens there.", "At 633 nm, by axis, ε is −5.1 + 3.8i across c and 11 + 0.78i along c. Depending on the polarisation, it reflects 65% across c and 28% along c, a contrast of 36 points by the unrounded values.", "Between 0.5 and 5 eV, a small sphere of it in water absorbs with its most prominent peak at 4.48 eV, where its cross-section for each volume is 156 μm² per μm³ and ε is −3.3 + 1.0i for the polarisation that absorbs most. The sphere's plasmon needs ε₁ near −3.5 and a small ε₂.", "From 0.3 eV, the lowest energy that is looked at, to 2.66 eV the crystal is hyperbolic: ε₁ is negative for one polarisation and positive for another, and in both larger in size than ε₂. The loss matters least at 0.76 eV, where ε is −35 + 7.7i across c and 8.6 + 0.24i along c. Its upper end is set by the negative ε₁, and just beyond it ε is −1.5 + 1.5i across c. The next widest such range is from 4.08 to 4.94 eV.", "The remaining notes are on the crystal's structure and ground state.", "In our runs, under 1% of the halogen-rich crystals that began from a measured structure were metals without moments. So the real crystal may distort, split its valences or take moments, and have a gap, though HSE06 seldom opened one in such a metal's own structure."]}, "run_times": {"this_property": ["r²SCAN+rVV10 single point with independent-particle optics (6 atoms, 245 k-points, 110 bands, k·p interpolation between the k-points): 1.7 min on 4 vCPUs (Intel Xeon)."]}}